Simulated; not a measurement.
{"formula": "W3Fe3C", "space_group": "Fd-3m", "property": "phonon-limited electrical resistivity", "method": {"name": "An attempt at harmonic phonons and their coupling to each spin's electrons by linear response in PBEsol, without spin–orbit coupling", "program": "dft", "known_error": "It leaves out magnons and disorder of the spins, and in our tests it gave 0.24 to 0.79 times the measured resistivities of seven magnets that are ordered at 300 K, and Fe's current a polarisation of 21%, against 77% measured in a film (arXiv:2412.20531)."}, "notes": ["It's in PBEsol since we don't run r²SCAN's linear response on magnets.", "The remaining notes are on the crystal's structure and ground state.", "r²SCAN puts the magnetic metals Cr, Fe and Co too low in energy beside many of their compounds, so one that has been made can seem unstable, most of all where that element is among its competing phases.", "r²SCAN can give a metal moments that are too large, or that the real one lacks, and can choose the wrong order."], "structure": {"origin_choice": 2, "cell": {"a": 11.174}, "sites": [["W", "48f", 0.4313, 0.125, 0.125], ["Fe", "16c", 0, 0, 0], ["Fe", "32e", 0.2069, 0.2069, 0.2069], ["C", "16d", 0.5, 0.5, 0.5]], "relaxed_in": "r²SCAN", "starting_structure": "a calculated one from the Materials Project"}, "values": {"resistivity_300K_microohm_cm": null}, "ground_state": {"method": "r²SCAN", "program": "dft", "energy_above_hull_meV_per_atom": 91, "magnetic_order": "ferromagnetic"}, "notes_on_the_results": {"notes": ["No value is given. PBEsol loses its moments, so the response would be of another state than the ground state's. Either state may be the real one."]}, "run_times": {"this_property": ["PBEsol single point, 2 runs (28 atoms): 23 s (3×3×3 k-mesh, spin-polarised) and 32 s (7×7×7 k-mesh) on 4 vCPUs (Intel Xeon).", "PBEsol single point (28 atoms, 7×7×7 k-mesh, spin-polarised): 30 s on 16 vCPUs (Intel Xeon).", "PBEsol relaxation (28 atoms, 5×5×5 k-mesh, spin-polarised, 7 steps): 49 s on 16 vCPUs (Intel Xeon).", "Together these used 25 vCPU-minutes."]}}